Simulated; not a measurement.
{"series": "A metal's adatom takes a ligand from the terrace and desorbs (the metal and its face: Ru on RuAl(110); the element that it takes: F; the atoms of that element that it already has: 4; its other ligands, which are O atoms: 0)", "what_changes": "the atoms of that element on the cell's terrace", "about": "These values are gathered from the members' own records, and the series may have further members that aren't given here. A pair of members is compared in the methods that have both. The methods disagree on it if two put it in opposite orders, each by more than any stated margin, and it's otherwise too close to tell if one is within that margin. Signs are counted likewise. A percentage is null where the mean size is within the margin. Agreement between methods doesn't show that they're right.", "quantities": [{"quantity": "the reaction energy of the ligand's uptake, to the lowest adsorbed product found, in eV"}, {"quantity": "the desorption energy of the lowest adsorbed product found, in eV"}, {"quantity": "the reaction energy, to the product in the gas, in eV", "methods_and_checks": ["Plane-wave PAW DFT on slabs in the DFT code, with no zero-point terms. A learned potential proposed the structures, r²SCAN+rVV10 converged them, and any other method is a single point on those. This sort of step hasn't been checked against measurements. In a related check of 14 measured bonds of H, O, Cl and I atoms to metals, r²SCAN+rVV10 overbound by a mean 12% (28% in the four with a halogen), where RPBE erred by 5%. RPBE has no dispersion term, so can put a state that dispersion binds, as it does a large adsorbed molecule, far too high. The methods' agreement is therefore also counted without it."], "agreement": {"margin": 0.03, "all methods but RPBE": {"on_each_pair's_order": {"agree": 1, "disagree": 0}}, "all methods": {"on_each_pair's_order": {"agree": 1, "disagree": 0}}, "rev-vdW-DF2 against r²SCAN+rVV10": {"on_each_pair's_order": {"agree": 1, "disagree": 0}, "mean_difference": -0.31, "mean_absolute_difference_as_percent_of_the_mean_size": 4.5}, "RPBE against r²SCAN+rVV10": {"on_each_pair's_order": {"agree": 1, "disagree": 0}, "mean_difference": -2.08, "mean_absolute_difference_as_percent_of_the_mean_size": 29.9}}}]}